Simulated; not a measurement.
{"formula": "Ba3O", "space_group": "Cmme", "property": "electron–phonon coupling and superconductivity", "method": {"name": "An attempt at harmonic phonons and their coupling to the electrons by linear response in r²SCAN, without spin–orbit coupling, and then at the isotropic Eliashberg equations, with an assumed μ* of 0.13, the conventional value (arXiv:cond-mat/9604124), which we take at the phonons' root mean square energy", "program": "dft", "known_error": "In our tests on 39 superconductors it gave 0.3 to 5.5 times the measured transition temperature, and typically 1.3 times, on 20 its λ was typically 1.5 times the value inferred from experiment, and a few metals that hardly superconduct, or don't, got transitions of up to 12 K."}, "notes": ["The DFT code relaxed the crystal again in r²SCAN, where its volume is 3.9% larger and its cell's proportions change by 2%. Linear response gave its harmonic phonons and their coupling to the electrons, on a mesh that stands for a supercell 13 Å wide. The electrons' smearing of 0.4 eV, with which the phonons were calculated, can hide a weak charge-density wave. For the sums over the Fermi surface, the phonons and their coupling were interpolated onto a much denser mesh.", "The second relaxation and the linear response have no dispersion forces.", "The remaining notes are on the crystal's structure and ground state.", "r²SCAN+rVV10 can give a metal moments that are too large, or that the real one lacks, and can choose the wrong order."], "caution": "Some of these results are doubtful; see the notes after them.", "structure": {"cell": {"a": 6.363, "b": 20.355, "c": 6.657}, "sites": [["Ba", "4g", 0, 0.25, 0.2515], ["Ba", "8m", 0, 0.067, 0.7995], ["O", "4a", 0.25, 0, 0]], "relaxed_in": "r²SCAN+rVV10", "starting_structure": "a calculated one, made by putting other elements into a structure from the Materials Project or the Crystallography Open Database and relaxing it with the learned potential PET-OMat"}, "values": {"electron_phonon_coupling_lambda": null, "superconducting_temperature_K": null}, "ground_state": {"method": "r²SCAN+rVV10", "program": "dft", "energy_above_hull_meV_per_atom": 37, "magnetic_order": "ferromagnetic", "kind_of_order_is_decided_in_this_method": false}, "notes_on_the_results": {"notes": ["No value is given. The ground state has moments, which a run in PBEsol didn't keep, and this calculation is of the crystal without them.", "The run's numbers follow all the same. They may be far off.", "Coupling: λ = 0.22, with 1.21 states per eV per atom at r²SCAN's Fermi level. The density of states is averaged over much less than 0.1 eV, and a mean over that range differs from it. The phonons that couple have a logarithmic mean of 4.8 meV and a root mean square of 13.1 meV, so λ⟨ω²⟩ = 38 meV². That product goes inversely as the mass of the atoms that move, so it weighs light atoms most, and compares the strength of scattering only between crystals of like masses. The highest phonon is 50.4 meV.", "Phonons under 4.5 meV give half of λ. By wavevector, the 38% of the zone that couples most strongly gives half. The three lowest of the 24 branches give 41%. By the atoms that move, Ba gives 0.19 and O gives 0.02.", "Transition: the isotropic Eliashberg equations give none down to 0.1 K with an assumed repulsion of μ* = 0.13, or even 0.10.", "The coupling makes the electrons 1 + λ = 1.22 times as heavy, and with that their heat capacity over the temperature is γ = 13.91 mJ/(mol K²) per formula unit. The bands alone give a plasma energy of E = 2.1 eV and a Fermi speed of v = 0.28 × 10⁶ m/s, in the mean over directions. With no isotropic transition, no gap, penetration depth or coherence length is given.", "With an eighth of the points on the mesh for the Fermi surface, λ comes out 2% higher. The full mesh's density of states is within 3% of the converged one. The phonons' own mesh wasn't refined. At q = (0, 1, 0), q = (0, 1, 0.5), q = (0.5, 0.5, 0) and q = (0.5, 0.5, 0.5) in the reciprocal axes of the cell that is given, where a distortion would double the primitive cell, the phonons are merely interpolated, so an instability there could be missed.", "The remaining notes are on the crystal's structure and ground state.", "The magnetic order is undecided, since a rougher run with opposed spins, which are slight within the atomic spheres, ended near or below parallel spins and wasn't followed up."]}, "run_times": {"this_property": ["r²SCAN single point (8 atoms, 24 k-points): 8 s on 4 vCPUs (AMD EPYC).", "r²SCAN relaxation, 2 runs (8 atoms): 11 s (100 k-points, 5 steps) and 13 s (216 k-points, 4 steps) on 16 vCPUs (AMD EPYC).", "r²SCAN DFPT electron–phonon coupling with its ground state, Boltzmann resistivity and Eliashberg equations (8 atoms, 48 k-points, 6-point q-mesh, 1,296-point fine k- and q-mesh): 30 min on 60 vCPUs (Intel Xeon).", "Together these used 31 vCPU-hours."]}}